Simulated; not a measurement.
{"formula": "Li3Pm2TbSe6", "space_group": "C2/m", "property": "relaxed structure and formation energy", "method": {"name": "r²SCAN", "program": "our DFT code", "known_error": "On compounds of trivalent lanthanides with 4f in the core in our tests, it missed measured volumes by 1.5% and five formation enthalpies by 0.1 eV per atom on average. Its competing phases and elements may have used any of our builds. Put on one zero, their energies agreed within 0.13 meV per atom in nine of ten, but about one magnetic run in fifty ended in another state."}, "notes": ["A learned potential took the relaxation's first steps, and DFT finished it. No distortion of lower symmetry was looked for, except any that an order of spins or orbitals brings, so the crystal may be unstable against one.", "The hull is built from a list of measured and predicted phases of these elements, in the same method. Most of those were relaxed by a learned potential and then loosely by DFT, which in a few left the potential's cell as it was.", "The density takes Pm's mass number as 145.", "A label such as Li1 counts that element's sites, in the structure's order.", "The formation energy is relative to bcc Li, double hcp Pm, hcp Tb (taken without spin, though weak 5d moments would lower that metal by about 20 meV per atom in r²SCAN with 4f frozen) and trigonal Se.", "Our list of phases has no other structure of this formula, so none was compared.", "Pm and Tb are calculated as trivalent, with their 4f electrons held in the core, so those moments and levels are left out. Their PAW files are pslibrary's, regenerated with an added f projector that was set by agreement with VASP.", "Holding 4f in the core leaves false steps in formation energy from one lanthanide to the next. The energy above the hull mostly cancels these steps. A frozen 4f shell overstates the lanthanides' contraction. In our r²SCAN tests against measured cells, insulators' volumes were typically 2% too large with Pr or Nd and 1 to 2% too small with Dy to Tm, against 0.5% too large with Y, La or Lu.", "Promethium has no stable isotope, so this crystal is radioactive.", "The gap in r²SCAN is typically 20 to 30% too narrow, by our tests."], "values": {"formation_energy_eV_per_atom": -1.94, "energy_above_hull_meV_per_atom": 1, "band_gap_eV": 1.81, "gap_is_direct": false, "least_direct_gap_eV": 2.32, "density_g_per_cm3": 5.4, "volume_Å3_per_atom": 24.17, "magnetic_order_without_4f_moments": "none", "dimensions_of_bonding": 3, "is_polar": false, "nearest_neighbours_Å": {"Li–Se": 2.84, "Tb–Se": 2.87, "Pm–Se": 2.93}, "neighbours": {"Li1": "6 Se (4 at 2.86 and 2 at 2.91 Å) [LiSe₆ octahedron]", "Li2": "6 Se (2 at 2.84, 2 at 2.85 and 2 at 2.93 Å) [LiSe₆ octahedron, angles 86 to 93°]", "Pm": "6 Se at 2.93 Å [PmSe₆ octahedron]", "Tb": "6 Se (2 at 2.87 and 4 at 2.88 Å) [TbSe₆ octahedron]", "Se1": "3 Li (2 at 2.84 and 1 at 2.91 Å), 1 Tb at 2.87 Å and 2 Pm at 2.93 Å", "Se2": "3 Li (1 at 2.85, 1 at 2.86 and 1 at 2.93 Å), 1 Tb at 2.88 Å and 2 Pm at 2.93 Å"}, "lowest_mixture_of_other_formulas": [{"formula": "LiPmSe2", "space_group": "R-3m", "share_of_atoms": 0.667, "formation_energy_eV_per_atom": -1.931, "structure_is_by_analogy": true}, {"formula": "LiTbSe2", "space_group": "R-3m", "share_of_atoms": 0.333, "formation_energy_eV_per_atom": -1.961, "structure_is_from": "the Materials Project"}], "energy_above_that_mixture_meV_per_atom": 1}, "structure": {"cell": {"a": 7.168, "b": 12.416, "c": 6.939, "beta": 110.1}, "sites": [["Li", "2a", 0, 0, 0], ["Li", "4g", 0, 0.336, 0], ["Pm", "4h", 0, 0.1669, 0.5], ["Tb", "2d", 0, 0.5, 0.5], ["Se", "4i", 0.257, 0, 0.7543], ["Se", "8j", 0.2489, 0.3362, 0.7555]], "relaxed_in": "r²SCAN", "before_relaxation": {"source": "a calculated one from the Alexandria database", "space_group": "C2/m", "cell": {"a": 7.185, "b": 12.446, "c": 6.942, "beta": 110.17}, "sites": [["Li", "2a", 0, 0, 0], ["Li", "4g", 0, 0.3354, 0], ["Pm", "4h", 0, 0.1668, 0.5], ["Tb", "2d", 0, 0.5, 0.5], ["Se", "4i", 0.2573, 0, 0.756], ["Se", "8j", 0.2497, 0.336, 0.7573]]}}, "notes_on_the_results": {"notes": ["Through its 6 Se, each Li shares edges with 6 Li, 4 Pm and 2 Tb, and corners with 4 Pm and 2 Tb. Through its 6 Se, Pm shares edges with 6 Li, 3 Pm and 3 Tb, and corners with 6 Li. Through its 6 Se, Tb shares edges with 6 Li and 6 Pm, and corners with 6 Li.", "No moments survive from a start with parallel spins.", "The band gap is indirect, from Γ to the zone-boundary point k = (0, 1, 0). The least direct gap lies at the zone-boundary point k = (0.5, 0.5, −0.5). Here k is in the reciprocal axes of the conventional cell."]}, "run_times": {"relaxation_and_ground_state": ["The learned potential PET-OMat, first guess at the structure, which DFT may not use (12 atoms): 7 s on 4 vCPUs (AMD EPYC).", "Our DFT code, r²SCAN single point, 2 runs (12 atoms): 25 s (135 k-points) and 40 s (36 k-points, spin-polarised) on 4 vCPUs (Intel Xeon).", "Our DFT code, r²SCAN relaxation (12 atoms, 36 k-points, 6 steps): 26 s on 4 vCPUs (Intel Xeon).", "Our DFT code, r²SCAN single point with band energies (12 atoms, 36 k-points, bands at 65 k-points): 5 s on 16 vCPUs (AMD EPYC).", "Our DFT code, r²SCAN single point with band energies, 2 runs (12 atoms, 36 k-points): 17 s (bands at 15 k-points) and 19 s (bands at 32 k-points) on 4 vCPUs (Intel Xeon).", "Together these used 10 vCPU-minutes."]}}